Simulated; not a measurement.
{"material": "amorphous As₂₇Si₆Te₄₉S₁₈", "nominal_atomic_percent": {"As": 27.0, "S": 18.0, "Si": 6.0, "Te": 49.0}, "how_its_cells_were_made": "A learned potential (a NEP) cooled 6 melts of about 100 atoms (starting temperature 1200 K) at 0.7 K/ps, under 0.3 GPa, and another, PET-MAD, annealed them. VASP, in r²SCAN+rVV10 without spin, then relaxed each glass's atoms and volume at 0 K. The melts were cooled under a load, which was chosen to bring six trial glasses near their measured densities. So fast a quench leaves more disorder than a real glass has, and the composition may really crystallise or unmix.", "cell": "Number 5 of 6. One cell's values scatter about the glass's.", "atoms_in_the_cell": {"As": 26, "S": 18, "Si": 6, "Te": 48}, "structure": {"method": "A learned potential's quench, last relaxed in r²SCAN+rVV10 by our DFT code.", "cubic_cell_side_angstrom": 14.475, "positions_angstrom": {"As": [[8.42, 8.62, 4.54], [8.35, 2.54, 10.71], [0.42, 0.17, 10.26], [5.52, 10.78, 7.39], [11.28, 7.98, 2.55], [8.86, 12.95, 8.11], [1.12, 4.29, 3.91], [7.98, 11.0, 5.04], [7.22, 11.89, 14.03], [9.9, 10.63, 11.1], [3.22, 14.29, 3.85], [0.35, 6.55, 3.1], [7.86, 11.73, 10.12], [0.65, 7.42, 5.52], [3.21, 10.3, 2.09], [7.4, 9.78, 8.65], [6.17, 4.85, 2.88], [10.41, 2.49, 9.23], [8.92, 2.78, 3.24], [1.59, 7.13, 13.45], [2.26, 4.35, 10.9], [3.18, 12.65, 5.83], [9.24, 10.72, 7.15], [2.45, 9.1, 5.61], [4.61, 9.43, 0.26], [13.36, 13.82, 12.05]], "S": [[14.34, 0.15, 4.61], [11.07, 4.69, 9.21], [5.44, 0.05, 3.5], [4.43, 12.89, 0.4], [11.53, 14.38, 6.59], [7.65, 12.74, 1.66], [6.7, 7.71, 5.73], [6.94, 2.84, 2.15], [9.67, 5.72, 5.97], [8.85, 0.8, 4.45], [11.68, 2.83, 5.23], [2.01, 13.83, 7.38], [2.99, 1.7, 5.11], [4.99, 11.14, 3.35], [14.46, 2.2, 7.08], [8.96, 2.27, 7.49], [7.7, 5.75, 8.55], [10.62, 7.89, 8.52]], "Si": [[9.79, 5.99, 8.1], [1.29, 0.85, 6.07], [5.55, 12.84, 2.14], [10.19, 1.45, 5.96], [12.99, 1.26, 5.84], [7.58, 5.87, 6.4]], "Te": [[6.55, 14.31, 13.07], [6.21, 4.01, 5.45], [5.9, 3.61, 13.16], [8.34, 6.09, 1.87], [2.34, 5.49, 5.98], [2.79, 3.02, 8.73], [11.2, 7.68, 14.36], [3.38, 7.98, 3.34], [12.18, 5.17, 13.94], [3.77, 11.33, 9.27], [5.46, 2.58, 8.96], [13.31, 9.66, 2.91], [11.9, 10.45, 5.26], [13.2, 7.5, 11.29], [2.13, 8.92, 9.07], [5.68, 14.41, 9.65], [8.48, 4.35, 12.62], [7.38, 8.65, 2.14], [3.02, 10.03, 12.76], [4.57, 5.62, 11.35], [1.17, 11.23, 4.89], [4.15, 7.14, 8.78], [10.05, 11.72, 3.62], [12.35, 5.78, 3.39], [0.43, 5.1, 0.29], [2.63, 0.16, 11.8], [13.96, 2.62, 10.41], [0.7, 9.34, 0.08], [0.07, 6.57, 9.05], [7.0, 7.97, 12.95], [9.1, 0.38, 11.99], [12.77, 7.63, 7.06], [12.89, 1.81, 12.86], [13.91, 10.21, 11.44], [9.9, 1.91, 0.96], [2.44, 2.51, 13.15], [6.43, 13.33, 7.1], [5.61, 9.82, 11.31], [3.88, 6.86, 0.38], [9.83, 11.54, 13.54], [3.03, 3.91, 2.16], [9.15, 8.05, 11.27], [12.49, 1.53, 1.75], [11.58, 13.35, 10.05], [1.74, 1.27, 1.29], [12.74, 13.23, 1.57], [0.72, 13.26, 0.28], [13.41, 11.53, 9.03]]}}, "density": {"method": "The volume that VASP's r²SCAN+rVV10 gave after the learned potential's quench.", "known_error": "It was about 4% under the measured density in 32 chalcogenide glasses and films.", "g_per_cm3": 4.83}, "thermal_conductivity": {"method": "Calculated by the harmonic theory of Allen and Feldman, in r²SCAN+rVV10 without spin, by our plane-wave PAW DFT code. That relaxed the cell's atoms again at its volume, to 0.003 eV/Å, and found its force constants by perturbation theory, at 300 eV and Γ. They were interpolated to 4×4×4 wavevectors. The long-ranged forces of the Born charges are left out in this cell, where the filled and empty levels at that k-point, which may be a defect's, lie within 0.5 eV, and the levels there are smeared by 0.05 eV. A mode's diffusivity sums its couplings to the others by the heat flux, and we gave that sum's delta function a Gaussian's standard deviation of 0.38 meV, which is four spacings of the lower half of the modes. The modes have Bose–Einstein statistics, and the structure is frozen at every temperature. Anharmonicity, the long free paths of sound waves, any electrons' heat and a film's interfaces are left out.", "known_error": "It usually reads low, and it failed its check on changes. For about 35 chalcogenide glasses and films at room temperature, it gave a median of about 0.75 of the measured value, and 0.6 to 1.15 for eight in ten. Most bulk selenides read about 0.7, as did Ge₂Sb₂Te₅, the best-measured film, while one laboratory's films and two Te-rich glasses mostly read high. It followed the changes among bulk Ge–Ga–Se glasses, but among like tellurides it did worse than assuming none. Other temperatures are unchecked, and many such glasses soften or crystallise below 600 K.", "at_300_k_w_per_m_k": 0.134, "along_x_y_and_z_at_300_k_w_per_m_k": [0.133, 0.123, 0.145], "by_temperature_w_per_m_k": {"100 K": 0.125, "150 K": 0.13, "200 K": 0.132, "250 K": 0.133, "300 K": 0.134, "400 K": 0.134, "500 K": 0.135, "600 K": 0.135}}, "run_times": ["r²SCAN+rVV10 relaxation, perturbation theory and Allen–Feldman sums in our DFT code (98 atoms): 805 s on 16 vCPUs (AMD EPYC)."]}